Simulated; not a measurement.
{"formula": "W3Mo", "space_group": "P2/m", "property": "surface energy and work function", "of": {"face": "(0 1 0)", "terminations": ["WMo, with 2 W at 2.24 Å beneath it as cut", "2 W, with WMo at 2.24 Å beneath it as cut"]}, "method": {"name": "r²SCAN on a slab", "program": "dft", "known_error": "In our r²SCAN tests, work functions were 0.2 eV too low on average and up to 0.7 (37 faces of 16 crystals), and five elements' mean surface energies within 21% of measurement; compounds' are untested."}, "notes": ["The surface stress is rough: in our test on one face of a metal, it went from 0.8 to 1.9 N/m with the mesh and the thickness.", "The cut breaks 28.2 W–Mo (2.74 to 3.17 Å) and 28.2 W–W (2.74 to 3.16 Å) bonds per nm², for the two new faces together.", "The slab's two sides differ, so its energy and stress are their means, and any pair of numbers is in the order of the terminations.", "The slab is bare and stoichiometric. A learned potential (PET-OMat) chose its cut and starting positions, from which r²SCAN relaxed it, with its middle held. A reconstruction may have been missed, and no other thickness was tried.", "The values leave out spin–orbit coupling."], "values": {"mean_surface_energy_J_per_m2": 3.41, "work_function_eV": [4.69, 4.86], "mean_tensile_surface_stress_averaged_over_directions_N_per_m": 4.1, "outer_atoms_move_out_from_slab_middle_A": [{"W": -0.09, "Mo": -0.07}, {"W": -0.07}]}, "structure": {"cell": {"a": 2.741, "b": 4.474, "c": 5.249, "beta": 100.05}, "sites": [["W", "1a", 0, 0, 0], ["W", "2n", 0.2518, 0.5, 0.7501], ["Mo", "1g", 0.5, 0, 0.5]], "relaxed_in": "r²SCAN", "starting_structure": "a calculated one from the Alexandria database", "slab": {"atoms": 16, "thickness_A": 17.9, "surface_cell": {"a": 2.74, "b": 5.25, "gamma": 80.0}}}, "ground_state": {"method": "r²SCAN", "program": "dft", "energy_above_hull_meV_per_atom": 5, "magnetic_order": "none"}, "run_times": {"this_property": ["The learned potential PET-OMat, first guess at the structure, which DFT may not use (4 atoms): 10 s on 4 vCPUs (AMD EPYC).", "The learned potential PET-OMat, screening and relaxations of candidate slabs, 4 runs (at most 112 atoms): from 19 s (1 face) to 77 s (14 faces) on 16 vCPUs, summing to 2.6 min.", "r²SCAN relaxation in a fixed cell, 5 runs (cell with vacuum): from 22 s (12 atoms, 126 k-points, 5 steps) to 88 s (40 atoms, 42 k-points, 5 steps) on 16 vCPUs, summing to 4.2 min.", "r²SCAN single point, 10 runs: from 9 s (4 atoms, 3,300 k-points) to 78 s (40 atoms, 80 k-points, cell with vacuum) on 16 vCPUs (AMD EPYC), summing to 5.0 min.", "Together these used 3.2 vCPU-hours.", "These runs were for 5 cuts of its faces together."]}}